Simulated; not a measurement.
{"formula": "NiRhO4", "space_group": "P2/m", "property": "electric field gradients and quadrupole couplings", "method": {"name": "r²SCAN+U (U = 2.4 eV on Ni)", "program": "our DFT code", "known_error": "In our tests on 74 crystals, none a known magnet or with a U, 83 quadrupole couplings lay typically 10% from the measured ones, but small ones can be far off, and in four salts with nearly degenerate d orbitals Fe's Mössbauer splittings were mostly 1.6 to 3 times too large."}, "notes": ["The gradients are for atoms at rest. Vzz is the tensor's principal value of largest size. A coupling is the size of eQVzz/h, for the isotope's tabulated quadrupole moment Q (Stone, IAEA, INDC(NDS)-0833, 2021). A site's number counts its element's sites in the structure's order.", "The gradient at Ni is less sure than the known error says. In our repeats of gradients over 0.3 × 10²¹ V/m² that passed our other checks, our DFT code's and VASP's sizes differed by over a quarter at 17 of 48 sites of Ni and 12 of 44 of Ir, against 4% of all others.", "The gradients are those of the magnetic state, whose order, uneven filling of the orbitals or slight distortion can give a site a gradient or an asymmetry that the structure's symmetry forbids. Where it makes a site's atoms differ, the largest is given. An NQR line leaves out the hyperfine field of that order, which would split it.", "The remaining notes are on the crystal's structure and ground state.", "r²SCAN+U can choose the wrong magnetic order, or give one to a crystal that really has none."], "caution": "Some of these results are doubtful; see the notes after them.", "values": {"sites": {"Ni": {"Vzz_1e21_V_per_m2": -0.76, "asymmetry": 0.1, "isotope": "61Ni", "quadrupole_coupling_size_MHz": 2.96, "highest_NQR_line_MHz": 1.48}, "Rh": {"Vzz_1e21_V_per_m2": -5.64, "asymmetry": 0.55}, "O1": {"Vzz_1e21_V_per_m2": -10.0, "asymmetry": 0.27, "Vzz_axis": "at 87° to its shortest bond (to Ni)", "isotope": "17O", "quadrupole_coupling_size_MHz": 6.21, "highest_NQR_line_MHz": 1.84}, "O2": {"Vzz_1e21_V_per_m2": -8.27, "asymmetry": 0.06, "Vzz_axis": "at 84° to its shortest bond (to Rh)", "isotope": "17O", "quadrupole_coupling_size_MHz": 5.12, "highest_NQR_line_MHz": 1.53}}}, "structure": {"cell": {"a": 4.331, "b": 3.024, "c": 4.473, "beta": 90.46}, "sites": [["Ni", "1a", 0, 0, 0], ["Rh", "1h", 0.5, 0.5, 0.5], ["O", "2m", 0.2788, 0, 0.6755], ["O", "2n", 0.2169, 0.5, 0.176]], "relaxed_in": "r²SCAN+U (U = 2.4 eV on Ni)", "starting_structure": "a calculated one from the Open Quantum Materials Database"}, "ground_state": {"method": "r²SCAN+U", "program": "our DFT code", "energy_above_hull_meV_per_atom": 91, "magnetic_order": "ferrimagnetic"}, "notes_on_the_results": {"notes": ["By Löwdin's projections, O1's p orbital along the axis of Vzz holds 1.75 electrons, and the two across it 1.54 each on average; O2's p orbital along the axis of Vzz holds 1.72 electrons, and the two across it 1.57 each on average. These counts move charge from anions to cations, so they compare only between sites with like neighbours, and to about 0.03 electron. In our tests such counts followed large changes of a gradient, but not always those of about 10%.", "At Ni and Rh, a coarser mesh of k-points may change the gradient by up to a quarter, or by 0.04 × 10²¹ V/m² where it is small.", "The remaining notes are on the crystal's structure and ground state.", "The electrons with a U may settle in several states, and this is the lowest that a search found in this cell.", "The crystal comes out as a metal with its U, which suits insulators: a U favours moments, and an order of charges or orbitals that would open a gap can be missed.", "The ground state leaves out spin–orbit coupling, which is strong on Rh, and can change or remove the moments, and with them the order and any gap."]}, "run_times": {"this_property": ["Our DFT code, r²SCAN+U single point with electric field gradients, 2 runs (6 atoms, spin-polarised): 33 s (3,000 k-points) and 2.3 min (6,422 k-points) on 16 vCPUs (AMD EPYC).", "Our DFT code, r²SCAN+U single point (6 atoms, 1,408 k-points, spin-polarised): 54 s on 16 vCPUs (Intel Xeon).", "Together these used 59 vCPU-minutes."]}}